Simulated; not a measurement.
{"formula": "C18H15AgN4O4", "space_group": "P-1", "property": "Seebeck coefficient against doping and temperature", "of": {"carriers": "electrons"}, "method": {"name": "Boltzmann equation at a constant relaxation time, on r²SCAN's bands with spin–orbit coupling and without rVV10", "program": "The DFT code and BoltzTraP2 26.3.1", "known_error": "In our only tests with gaps over 1 eV in r²SCAN, on three oxides and TiCoSb, whose gaps reach 2.2 eV, it fell short of all 14 measured coefficients, typically by a third. Our checks add no k-points between the lines that a note describes, so a value can occasionally be off by several times what they show, above all where many bands cross near an edge, as in a supercell."}, "notes": ["Each mass is that of one parabolic band with as many electrons and the same conductivity or Seebeck coefficient.", "While one sign of carrier conducts, the coefficient depends on how the relaxation time changes with energy, and not on its length. The second set of values has scattering in proportion to the density of states, which in doped crystals missed measurements by more, nearly always falling short, and sometimes had the wrong sign.", "The highest power factor is sought among the dopings of 10¹⁷ to 10²¹ per cm³ that give the coefficient the carriers' own sign, and leave the Fermi level within 0.5 eV of the gap.", "Doping only moves the Fermi level in the static crystal's bands, which is crude at 10²¹ per cm³. Phonon drag and polarons are left out, and whether the crystal can be so doped or so heated isn't calculated.", "The remaining notes are on the crystal's structure and ground state.", "r²SCAN+rVV10 puts Cu's and Ag's filled d levels too high, so such a compound's gap is typically 0.6 to 1.1 eV too narrow, and can close."], "caution": "Some of these results are doubtful; see the notes after them.", "values": {"net_doping_per_cm3": [1e+18, 1e+19, 1e+20, 1e+21], "seebeck_coefficient_microvolt_per_K": {"300 K": [-743, -544, -345, -138], "600 K": [-762, -564, -364, -157], "900 K": [-787, -589, -390, -189]}, "seebeck_coefficient_with_scattering_by_density_of_states_microvolt_per_K": {"300 K": [-758, -560, -362, -162], "600 K": [-804, -606, -407, -208], "900 K": [-843, -644, -446, -249]}, "seebeck_coefficient_by_axis_microvolt_per_K": {"best conducting": {"300 K": [-758, -559, -360, -150], "600 K": [-768, -569, -370, -161], "900 K": [-790, -591, -392, -190]}, "second": {"300 K": [-692, -494, -294, -80], "600 K": [-720, -522, -322, -114], "900 K": [-751, -553, -354, -164]}, "third": {"300 K": [-713, -515, -317, -124], "600 K": [-796, -598, -400, -209], "900 K": [-843, -645, -446, -232]}}, "conductivity_over_relaxation_time_1e18_per_ohm_m_s": {"300 K": [0.0025, 0.025, 0.25, 2.2], "600 K": [0.0018, 0.018, 0.18, 1.6], "900 K": [0.0015, 0.015, 0.15, 1.3]}, "conductivity_over_relaxation_time_by_axis_1e18_per_ohm_m_s": {"best conducting": {"300 K": [0.0057, 0.057, 0.57, 5.5], "600 K": [0.0044, 0.044, 0.44, 4.0], "900 K": [0.0037, 0.037, 0.37, 3.4]}, "second": {"300 K": [0.0015, 0.015, 0.15, 1.0], "600 K": [0.00076, 0.0076, 0.074, 0.57], "900 K": [0.00052, 0.0052, 0.051, 0.42]}, "third": {"300 K": [0.00025, 0.0024, 0.024, 0.18], "600 K": [0.00017, 0.0017, 0.017, 0.16], "900 K": [0.00018, 0.0018, 0.018, 0.17]}}, "fermi_level_above_the_conduction_band_bottom_eV": {"300 K": [-0.18, -0.12, -0.06, 0.01], "600 K": [-0.39, -0.27, -0.15, -0.02], "900 K": [-0.61, -0.43, -0.25, -0.05]}, "conductivity_mass_in_electron_masses": {"300 K": [11, 11, 11, 13], "600 K": [16, 16, 16, 18], "900 K": [19, 19, 19, 21]}, "seebeck_mass_in_electron_masses": {"300 K": [6.9, 6.9, 6.8, 5.5], "600 K": [4.0, 4.0, 3.9, 3.3], "900 K": [3.2, 3.2, 3.2, 2.9]}, "highest_power_factor_over_relaxation_time_1e10_W_per_m_K2_s": {"300 K": 4.9, "600 K": 4.2, "900 K": 4.8}, "doping_at_that_power_factor_per_cm3": {"300 K": 6e+20, "600 K": 6e+20, "900 K": 1e+21}, "seebeck_coefficient_at_that_power_factor_microvolt_per_K": {"300 K": -193, "600 K": -200, "900 K": -193}, "gap_of_these_bands_eV": 3.25}, "structure": {"cell": {"a": 6.231, "b": 7.929, "c": 8.478, "alpha": 75.49, "beta": 82.1, "gamma": 90.38}, "sites": [["Ag", "1a", 0, 0, 0], ["C", "2i", 0.1584, 0.2018, 0.272], ["C", "2i", 0.2019, 0.2992, 0.1093], ["C", "2i", 0.2282, 0.4146, 0.6608], ["C", "2i", 0.3114, 0.7256, 0.1601], ["C", "2i", 0.3057, 0.0826, 0.3422], ["C", "2i", 0.3992, 0.2745, 0.0209], ["C", "2i", 0.4068, 0.4802, 0.7401], ["C", "2i", 0.4514, 0.843, 0.9084], ["C", "2i", 0.4975, 0.9418, 0.7461], ["O", "2i", 0.156, 0.5406, 0.5551], ["O", "2i", 0.1654, 0.261, 0.6978], ["N", "2i", 0.2712, 0.8386, 0.0252], ["N", "2i", 0.4938, 0.3469, 0.8609], ["H", "1g", 0, 0.5, 0.5], ["H", "2i", 0.0082, 0.219, 0.3462], ["H", "2i", 0.0863, 0.3886, 0.0542], ["H", "2i", 0.2048, 0.6939, 0.2759], ["H", "2i", 0.2626, 0.007, 0.4683], ["H", "2i", 0.342, 0.582, 0.7972], ["H", "2i", 0.3849, 0.0368, 0.695], ["H", "2i", 0.4607, 0.4576, 0.3552]], "relaxed_in": "r²SCAN+rVV10", "starting_structure": "a measured one from the Crystallography Open Database"}, "ground_state": {"method": "r²SCAN+rVV10", "program": "dft", "energy_above_hull_meV_per_atom": 202, "magnetic_order": "none"}, "notes_on_the_results": {"notes": ["The electrons are so heavy that they may hop rather than move in bands, which the calculation assumes.", "The bands have a gap of 3.25 eV, against a gap of 3.27 eV without spin–orbit coupling.", "Within 0.3 eV of their bottom, the conduction bands have minima at the zone-boundary point k = (0.5, 0, 0) (one valley) and at the zone-boundary point k = (0, 0.5, 0.5) (one valley, 0.17 eV higher). Here k is in the reciprocal axes of the conventional cell. Valleys with a barrier of under 15 meV between them count as one. Where two bands cross, the interpolation can make the crossing look like a valley.", "The sums count the calculated bands' states within 1.2 eV of the band edges, with BoltzTraP2's limit on the Fermi function's argument (fd._FD_XMAX) set to 60. For the second set, our script finds the mean squared velocity at each energy in bins of 0.005 meV, on up to eight randomly shifted k-meshes.", "BoltzTraP2 interpolated the bands from 242 k-points that symmetry leaves distinct, and misses further points near the edges by about 1 meV. The crystal's lattice planes lie up to 8.1 Å apart, so each k-point near a band edge was put on a line of 16 across the zone, at right angles to those planes. As a check, the sums were repeated with lines of half as many, and with a Fourier series that is smoother from one line to the next, each time with other random shifts. That changes the given tables of Seebeck coefficients and conductivities by 1% or less, with a coefficient's size taken as at least 86 μV/K and at most 500.", "The values without an axis are for grains of all orientations side by side. In so low a symmetry the axes are the conductivity's principal ones, which are found anew at each doping and temperature. It can conduct under 5% as well along the third as it does at best, so the coefficient there is of little use.", "The remaining notes are on the crystal's structure and ground state.", "Its volume ends 6% smaller than in the measured structure from which it began. The calculation leaves out thermal and zero-point expansion."]}, "run_times": {"this_property": ["r²SCAN single point, 2 runs (42 atoms): 7 s (24 k-points) and 15 s (96 k-points) on 16 vCPUs (AMD EPYC).", "r²SCAN single point with band energies, 3 runs (42 atoms, 24 k-points): from 8 s (bands at 30 k-points) to 19 s (bands at 106 k-points) on 16 vCPUs (AMD EPYC), summing to 41 s.", "r²SCAN+SOC single point with band energies, 2 runs (42 atoms, 24 k-points): 81 s (bands at 50 k-points) and 84 s (bands at 66 k-points) on 16 vCPUs (Intel Xeon).", "r²SCAN+SOC single point with band energies (42 atoms, 24 k-points, bands at 172 k-points): 3.2 min on 16 vCPUs (Intel Xeon).", "BoltzTraP2, band interpolation and Boltzmann transport, 3 runs (42 atoms, 9 bands): from 11 s (122 irreducible k-points) to 13 s (242 irreducible k-points) on 4 vCPUs (AMD EPYC), summing to 36 s.", "BoltzTraP2, band interpolation and search for valleys (42 atoms, 9 bands, 76 irreducible k-points): 2 s on 4 vCPUs (AMD EPYC).", "Together these used 1.9 vCPU-hours."]}}